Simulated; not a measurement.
{"material": "amorphous SiO₂/largely crystalline HfO₂ with an oxide layer of 50% Dy and 50% Gd", "family": "dipole layers between amorphous silica and largely crystalline hafnia", "design": {"dopant": "Dy", "codopant": "Gd", "share": 50}, "added_cations_1e14_per_cm2": {"Dy": 3.63, "Gd": 3.63}, "method": "Learned potentials made this structure. NEP89 quenched the two films, and PET-MAD relaxed them, and then, with every mass set to 25 u, melted the middle of the stack at 5000 K, held it at 3200 K for 4.5 ps, cooled it to 1400 K in 9 ps and then to 100 K, and relaxed it. r²SCAN in VASP at 420 eV (PAW, Γ point, dipole correction) then relaxed it for up to 12 steps, towards 0.12 eV/Å. Atoms tagged 0 stayed where the potentials put them, and those tagged 2 moved as one body. A threshold shift is the vacuum step of a blank, which is the same stack with a layer of HfO₂, less this stack's. The learned potential is poor for open 4f shells, so it melted Y in place of Dy, and only the DFT relaxation tells the two apart. There Dy is trivalent, with its 4f electrons held in the core, so their levels are left out of the gap. The learned potential is poor for open 4f shells, so it melted Y in place of Gd, and only the DFT relaxation tells the two apart. There Gd is trivalent, with its 4f electrons held in the core, so their levels are left out of the gap. Our DFT code has no PAW file of Eu, Gd or Yb with 4f in the core, so VASP calculated these cells. The undoped ones are our DFT code's.", "check_against_measurements": "This method missed its check: for six elements, differences between mean shifts were 0.32 V off, where 0.25 was allowed and predicting no change gives 0.44. That supports a large change's direction, and not its size. The other quantities are unchecked. Measured with Dy alone, in other stacks: about −0.25 V from a 1 nm cap, of which an unknown share reached the interface (Van Elshocht et al., Journal of Vacuum Science and Technology B 27, 209, 2009). Measured with Gd alone, in other stacks: about −0.35 V from a cap of unknown dose, though +0.11 V without the gate's silicon overlayer (Caraveo-Frescas et al., Applied Physics Letters, 2012).", "limits": "There is no silicon channel, gate metal or fixed charge, and the layer was put at the interface by hand. The potentials have no explicit long-range electrostatics. PET-MAD's energies favour large dipoles more than r²SCAN's do, so it probably exaggerates differences between layers. The slab's free faces can set its gap. The melt's height is fixed by an assumed volume for each oxide, which the added thickness mostly repeats.", "note": "This is one small glass. Its step scatters from glass to glass by 0.6 to 1.2 V, depending on the layer, so only the mean of many is a prediction. A state's shares are of its weight inside VASP's PAW spheres, and another division would give other shares.", "caution": "Some of these results are doubtful; see the notes after them.", "zero_of_the_shifts": "The blank only adds HfO₂ to HfO₂, which should shift nothing, yet its vacuum step lies 0.26 ± 0.05 V from that of the stack with no layer, for an unknown cause. So the zero of these shifts is unsure by about that much, and those from the blank were mostly more negative than the measured ones.", "threshold_shift_of_all_cells_V": {"mean": -0.397, "standard_error": 0.07, "cells": 128, "mean_from_the_stack_with_no_layer": -0.133}, "r2SCAN": {"vacuum_step_hafnia_less_silica_eV": -0.504, "slab_gap_eV": 4.403, "highest_filled_state_shares": {"O": 0.89, "Si": 0.0, "Hf": 0.1, "Gd": 0.0, "Dy": 0.01}, "lowest_empty_state_shares": {"O": 0.41, "Si": 0.23, "Hf": 0.15, "Gd": 0.17, "Dy": 0.04}, "threshold_shift_V": -1.198, "largest_force_left_eV_per_angstrom": 0.16, "dopants": {"Dy": {"effective_coordination_number": 5.66, "oxygen_bond_angstrom": 2.314, "share_of_its_oxygens_on_Si": 0.7, "share_of_its_oxygens_on_Hf": 0.52}, "Gd": {"effective_coordination_number": 5.48, "oxygen_bond_angstrom": 2.34, "share_of_its_oxygens_on_Si": 0.79, "share_of_its_oxygens_on_Hf": 0.26}}, "Si_O_Si_bridges": 35, "oxygens_on_one_Si": 26, "O_O_bonds": 0}, "structure_from_the_learned_potentials": {"cell_angstrom": [10.5, 10.5, 29.0], "elements": "O O O O O Si Si Si Si O Si Si O O O O O O O O Si Si O O Si Si O O O O Si O O Si Si O O Si O O Si Si Si Si O Si O O O O O O Si Si O O O Si O O O O O Si O O O O O Si O O Hf O Hf Hf Hf Hf O O O O O O O O O O O Hf O O O O O O O O O O O O O O Hf Hf Hf O O O O O Hf Hf Hf O O O O O Hf Hf Hf Hf Hf Hf O Hf O Hf Hf O O O O O Hf Hf O O Hf O O O O O O O O Gd O Gd Gd O Dy Dy Dy Dy O O O Gd O O", "tags": "01101001111001001110010101100011110000111111101110000111000000000011100122111121112121122122212112121221121221212121121212212222112211112122211211111111111111111111", "positions_angstrom": [[1.5, 6.109, 8.528], [0.112, 2.85, 10.924], [1.999, 9.851, 16.079], [9.453, 1.032, 5.201], [1.655, 6.732, 12.375], [4.208, 8.184, 6.206], [9.647, 2.476, 5.996], [1.344, 3.264, 15.149], [2.163, 8.702, 14.945], [5.922, 0.751, 10.938], [7.928, 5.042, 9.361], [3.072, 6.487, 8.395], [7.533, 4.379, 7.898], [10.234, 3.33, 15.358], [8.498, 3.562, 5.583], [2.8, 2.696, 7.52], [2.118, 1.556, 9.727], [1.386, 0.753, 12.049], [7.748, 2.277, 15.343], [9.347, 2.106, 7.559], [7.524, 4.675, 6.311], [9.419, 3.595, 11.726], [7.769, 8.031, 7.64], [3.308, 9.105, 13.807], [6.704, 9.218, 7.67], [0.034, 6.793, 8.856], [9.922, 4.836, 12.623], [3.265, 4.152, 5.436], [8.193, 6.123, 5.927], [9.105, 8.671, 5.4], [1.575, 2.092, 11.188], [5.351, 7.183, 11.838], [9.224, 0.153, 9.666], [5.682, 6.321, 15.024], [9.963, 10.041, 5.713], [0.976, 9.902, 5.193], [5.645, 8.907, 6.485], [2.952, 1.328, 8.385], [2.36, 7.212, 15.576], [3.949, 9.616, 10.945], [6.142, 1.981, 15.223], [5.326, 6.1, 10.648], [9.39, 9.245, 10.445], [8.614, 8.724, 12.658], [9.398, 5.759, 9.357], [2.338, 2.895, 5.964], [8.013, 8.6, 11.079], [3.847, 6.44, 9.873], [6.683, 6.019, 9.726], [3.351, 7.867, 7.56], [0.69, 3.065, 5.832], [9.98, 10.101, 7.335], [4.397, 5.188, 6.074], [5.019, 10.35, 9.923], [5.893, 9.214, 9.096], [8.999, 7.339, 13.304], [5.934, 4.643, 5.871], [2.359, 10.478, 5.808], [3.961, 5.355, 7.643], [3.424, 9.337, 5.386], [2.252, 0.192, 7.44], [2.692, 1.472, 5.214], [4.458, 0.77, 8.649], [8.807, 7.499, 6.533], [10.143, 7.243, 7.396], [4.354, 6.725, 5.459], [10.474, 8.151, 9.821], [8.141, 3.947, 10.592], [5.621, 2.251, 13.719], [9.003, 0.622, 8.116], [7.481, 0.161, 7.687], [2.56, 3.198, 11.804], [3.96, 4.979, 23.378], [5.11, 3.228, 23.803], [7.971, 8.511, 19.602], [8.385, 4.743, 19.638], [2.703, 5.097, 19.665], [5.624, 6.531, 18.505], [10.36, 3.238, 23.807], [7.157, 1.739, 18.054], [4.0, 2.06, 18.56], [3.951, 7.225, 19.288], [2.668, 3.236, 23.754], [9.272, 3.004, 19.89], [5.43, 4.98, 21.989], [1.843, 3.313, 20.065], [9.389, 10.304, 15.997], [5.429, 8.481, 21.986], [10.356, 10.237, 23.802], [0.207, 6.398, 13.759], [7.915, 10.235, 23.752], [7.957, 8.485, 21.795], [5.431, 1.483, 21.984], [6.774, 6.76, 20.146], [2.665, 10.233, 23.749], [9.656, 4.731, 18.024], [1.31, 1.299, 17.869], [2.709, 1.488, 21.794], [8.57, 2.501, 12.602], [2.707, 8.487, 21.79], [0.811, 8.543, 14.057], [5.107, 10.232, 23.799], [5.105, 6.73, 23.801], [7.678, 9.676, 13.569], [3.091, 5.433, 15.99], [1.295, 10.238, 22.276], [2.432, 1.358, 19.594], [7.958, 4.984, 21.797], [10.356, 6.734, 23.803], [2.521, 3.433, 16.289], [7.913, 6.738, 23.752], [5.148, 4.61, 11.317], [6.549, 3.232, 22.277], [8.163, 1.367, 19.672], [1.299, 3.238, 22.278], [4.381, 5.593, 14.287], [6.876, 8.192, 17.871], [7.96, 1.487, 21.796], [1.342, 10.229, 20.229], [7.917, 3.235, 23.754], [5.702, 3.085, 18.347], [3.958, 8.481, 23.375], [9.208, 8.485, 23.38], [0.256, 10.169, 17.46], [6.545, 6.732, 22.278], [9.211, 4.984, 23.381], [2.664, 6.737, 23.745], [3.963, 1.481, 23.378], [1.477, 6.662, 20.141], [0.146, 6.44, 17.782], [6.546, 10.233, 22.277], [0.18, 8.487, 21.99], [7.016, 4.834, 18.05], [0.928, 8.383, 18.11], [6.72, 3.23, 20.16], [3.304, 10.109, 18.664], [9.212, 1.487, 23.381], [2.452, 8.57, 19.565], [0.181, 1.49, 21.99], [2.709, 4.982, 21.792], [1.294, 6.736, 22.274], [6.939, 10.208, 20.202], [4.536, 4.757, 18.916], [0.179, 4.986, 21.988], [1.748, 4.721, 14.367], [9.23, 6.91, 19.246], [5.712, 0.411, 15.614], [1.499, 1.733, 14.702], [7.021, 5.484, 15.022], [7.215, 9.389, 15.913], [2.002, 5.571, 17.771], [1.866, 9.17, 12.056], [6.365, 2.698, 11.826], [5.27, 2.861, 16.307], [3.26, 1.205, 16.535], [3.141, 5.106, 12.433], [8.473, 4.408, 16.156], [9.611, 1.399, 14.366], [9.211, 10.142, 18.884], [4.937, 6.239, 16.553], [5.915, 7.911, 14.731], [5.333, 9.076, 12.801], [10.096, 6.262, 15.847], [9.97, 9.508, 11.983]]}, "structure_after_r2SCAN": {"cell_angstrom": [10.5, 10.5, 29.0], "elements": "O O O O O Si Si Si Si O Si Si O O O O O O O O Si Si O O Si Si O O O O Si O O Si Si O O Si O O Si Si Si Si O Si O O O O O O Si Si O O O Si O O O O O Si O O O O O Si O O Hf O Hf Hf Hf Hf O O O O O O O O O O O Hf O O O O O O O O O O O O O O Hf Hf Hf O O O O O Hf Hf Hf O O O O O Hf Hf Hf Hf Hf Hf O Hf O Hf Hf O O O O O Hf Hf O O Hf O O O O O O O O Gd O Gd Gd O Dy Dy Dy Dy O O O Gd O O", "tags": "01101001111001001110010101100011110000111111101110000111000000000011100122111121112121122122212112121221121221212121121212212222112211112122211211111111111111111111", "positions_angstrom": [[1.5, 6.109, 8.528], [0.079, 2.869, 10.696], [1.995, 9.487, 15.846], [9.453, 1.032, 5.201], [1.542, 6.588, 12.06], [4.208, 8.184, 6.206], [9.647, 2.476, 5.996], [1.311, 2.958, 14.684], [2.112, 8.386, 14.68], [5.896, 0.527, 10.922], [7.925, 5.103, 9.321], [3.072, 6.487, 8.395], [7.533, 4.379, 7.898], [10.198, 2.923, 14.835], [8.498, 3.562, 5.583], [2.8, 2.696, 7.52], [2.05, 1.436, 9.672], [1.057, 0.682, 11.9], [7.664, 1.835, 14.911], [9.347, 2.106, 7.559], [7.524, 4.675, 6.311], [9.344, 3.474, 11.549], [7.769, 8.031, 7.64], [3.206, 8.918, 13.577], [6.704, 9.218, 7.67], [0.051, 6.817, 8.86], [9.786, 4.67, 12.512], [3.265, 4.152, 5.436], [8.193, 6.123, 5.927], [9.105, 8.671, 5.4], [1.447, 2.001, 11.072], [5.46, 7.251, 11.738], [9.227, 0.178, 9.664], [5.659, 6.133, 14.659], [9.963, 10.041, 5.713], [0.976, 9.902, 5.193], [5.645, 8.907, 6.485], [2.952, 1.328, 8.385], [2.309, 6.867, 15.203], [3.79, 9.552, 10.786], [6.05, 1.713, 14.727], [5.36, 6.16, 10.585], [9.377, 9.25, 10.403], [8.499, 8.534, 12.51], [9.393, 5.815, 9.365], [2.338, 2.895, 5.964], [8.016, 8.492, 10.886], [3.829, 6.47, 9.864], [6.686, 6.09, 9.622], [3.351, 7.867, 7.56], [0.69, 3.065, 5.832], [9.98, 10.101, 7.335], [4.397, 5.188, 6.074], [4.949, 10.238, 9.871], [5.836, 9.137, 9.04], [8.93, 7.135, 13.065], [5.934, 4.643, 5.871], [2.359, 10.478, 5.808], [3.961, 5.355, 7.643], [3.424, 9.337, 5.386], [2.252, 0.192, 7.44], [2.692, 1.472, 5.214], [4.458, 0.77, 8.649], [8.807, 7.499, 6.533], [10.143, 7.243, 7.396], [4.354, 6.725, 5.459], [10.539, 8.21, 9.791], [8.104, 3.936, 10.46], [5.488, 2.174, 13.305], [9.003, 0.622, 8.116], [7.481, 0.161, 7.687], [2.507, 3.03, 11.681], [3.924, 4.357, 22.864], [5.074, 2.606, 23.289], [7.933, 7.908, 19.156], [8.364, 4.152, 19.108], [2.682, 4.487, 19.168], [5.58, 5.972, 18.078], [10.324, 2.616, 23.293], [6.899, 0.87, 17.495], [3.956, 1.517, 17.988], [3.904, 6.594, 18.882], [2.632, 2.614, 23.24], [9.161, 2.354, 19.235], [5.394, 4.357, 21.475], [1.854, 2.711, 19.594], [9.449, 10.036, 15.67], [5.393, 7.859, 21.473], [10.32, 9.615, 23.288], [0.145, 6.224, 13.516], [7.878, 9.613, 23.238], [7.92, 7.863, 21.281], [5.395, 0.86, 21.47], [6.766, 6.122, 19.675], [2.629, 9.611, 23.236], [9.636, 4.23, 17.537], [1.35, 0.821, 17.481], [2.673, 0.866, 21.28], [8.524, 2.276, 12.288], [2.671, 7.864, 21.276], [0.731, 8.313, 13.834], [5.071, 9.61, 23.285], [5.068, 6.108, 23.288], [7.632, 9.524, 13.435], [3.082, 5.086, 15.558], [1.259, 9.616, 21.762], [2.504, 0.732, 19.136], [7.922, 4.362, 21.283], [10.32, 6.112, 23.289], [2.501, 3.108, 15.818], [7.877, 6.116, 23.239], [5.134, 4.624, 11.116], [6.512, 2.61, 21.763], [7.995, 0.757, 19.163], [1.262, 2.616, 21.765], [4.342, 5.447, 13.874], [6.798, 7.671, 17.5], [7.924, 0.865, 21.282], [1.247, 9.65, 19.697], [7.881, 2.613, 23.24], [5.646, 2.515, 17.841], [3.921, 7.859, 22.861], [9.172, 7.862, 22.866], [0.265, 9.722, 17.134], [6.508, 6.109, 21.764], [9.175, 4.362, 22.867], [2.627, 6.114, 23.232], [3.927, 0.859, 22.864], [1.401, 6.031, 19.636], [0.155, 5.945, 17.454], [6.51, 9.611, 21.763], [0.143, 7.864, 21.476], [6.997, 4.247, 17.57], [0.905, 7.875, 17.67], [6.665, 2.535, 19.626], [3.468, 9.502, 18.537], [9.175, 0.865, 22.868], [2.434, 7.978, 19.136], [0.145, 0.868, 21.477], [2.672, 4.359, 21.278], [1.257, 6.113, 21.76], [6.866, 9.586, 19.733], [4.519, 4.166, 18.438], [0.143, 4.364, 21.474], [1.689, 4.467, 13.99], [9.203, 6.341, 18.85], [5.469, 0.149, 14.958], [1.549, 1.396, 14.325], [6.966, 5.228, 14.611], [7.16, 9.456, 15.944], [2.005, 5.104, 17.318], [1.791, 9.024, 11.806], [6.319, 2.618, 11.48], [5.231, 2.567, 15.854], [3.152, 0.94, 15.929], [3.068, 5.004, 12.086], [8.459, 4.068, 15.624], [9.656, 0.929, 13.869], [9.064, 9.554, 18.372], [4.896, 5.853, 16.16], [5.874, 7.739, 14.566], [5.306, 9.151, 12.825], [10.072, 5.894, 15.514], [9.842, 9.459, 11.982]]}, "notes_on_the_results": {"known_limit": "Where our DFT code holds a lanthanide's 4f shell in the core, it uses pslibrary's PAW files with an added f projector. That projector was set by agreement with VASP, so a repeat in VASP isn't wholly independent. "}, "run_times": ["melt and quench of 2 cells with the learned potential PET-MAD, 64 runs (164 atoms): 2,118 to 5,476 s each on 4 vCPUs (AMD EPYC, Intel Xeon).", "r²SCAN relaxation in VASP, 128 runs (164 atoms): 1,031 to 5,583 s each on 16 vCPUs (AMD EPYC, Intel Xeon).", "HSE06 single point in VASP, 4 runs (164 atoms): 1,487 to 2,239 s each on 16 vCPUs (AMD EPYC)."]}